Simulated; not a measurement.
{"formula": "Ni14CuAs", "space_group": "Amm2", "property": "plasma frequency and Fermi velocity", "method": {"name": "r²SCAN", "program": "The DFT code and BoltzTraP2 26.3.1", "known_error": "In our tests on 28 metals, its plasma frequencies missed the measured ones by 13% in the median and were mostly too high, most of all in the magnets Fe and FeSn, at 1.7 and 2.6 times the measured."}, "notes": ["BoltzTraP2 interpolated the bands from 3726 irreducible k-points. The sums over the Fermi surface are at 300 K, without spin–orbit coupling. The plasma frequency is Drude's, unscreened. All electrons are taken to have one mean free path λ, which isn't calculated. Correlations that make electrons heavier are left out.", "These are the figures of the magnetic order that is given, and can change much with that order.", "The remaining notes are on the crystal's structure and ground state.", "r²SCAN can give a metal moments that are too large, or that the real one lacks, and can choose the wrong order."], "values": {"plasma_frequency_eV": 3.82, "rms_fermi_velocity_1e5_m_per_s": 2.33, "resistivity_times_mean_free_path_1e-16_ohm_m2": 10.2, "lowest_plasma_frequency_eV": 3.7, "highest_plasma_frequency_eV": 3.98, "resistivity_times_mean_free_path_along_best_axis_1e-16_ohm_m2": 8.17, "resistivity_times_mean_free_path_along_worst_axis_1e-16_ohm_m2": 12.6, "spin_polarisation_of_current_percent": 39}, "structure": {"cell": {"a": 8.121, "b": 4.972, "c": 8.537}, "sites": [["Ni", "2a", 0, 0, 0], ["Ni", "2a", 0, 0, 0.5004], ["Ni", "4c", 0.2458, 0, 0.1675], ["Ni", "4c", 0.2479, 0, 0.6674], ["Ni", "4d", 0, 0.2494, 0.7502], ["Ni", "4e", 0.5, 0.2499, 0.0848], ["Ni", "8f", 0.2472, 0.2495, 0.4182], ["Cu", "2b", 0.5, 0, 0.3346], ["As", "2b", 0.5, 0, 0.8369]], "relaxed_in": "r²SCAN", "starting_structure": "a calculated one from the Alexandria database"}, "ground_state": {"method": "r²SCAN", "program": "dft", "energy_above_hull_meV_per_atom": 55, "magnetic_order": "ferromagnetic"}, "notes_on_the_results": {"notes": ["The plasma frequency is 3.98 eV along b, 3.78 along a and 3.70 along c, with a root mean square of 3.82.", "The resistivity times λ is 8.17 × 10⁻¹⁶ Ω m² along b, 10.8 along c and 12.6 along a, with a harmonic mean of 10.2.", "The mean plasma frequency is 3.19 eV for the majority spin and 2.11 eV for the minority spin, which add in squares. In these sums the two spins have 0.19 and 0.92 states per eV and atom, with root-mean-square velocities of 4.71 and 1.41 × 10⁵ m/s. With one relaxation time, the current's spin polarisation is 39%, in favour of the majority spin."]}, "run_times": {"this_property": ["r²SCAN single point with band energies, 33 runs (16 atoms, 1,296 k-points, spin-polarised): from 2.0 min (bands at 266 k-points) to 6.3 min (bands at 230 k-points) on 16 vCPUs, summing to 2.5 h.", "BoltzTraP2, band interpolation and Boltzmann transport, 4 runs (16 atoms, 30 bands): from 12 s (93 irreducible k-points) to 37 s (1,379 irreducible k-points) on 4 vCPUs, summing to 95 s.", "BoltzTraP2, band interpolation and Boltzmann transport (16 atoms, 30 bands, 3,726 irreducible k-points): 58 s on 32 vCPUs (AMD EPYC).", "Together these used 41 vCPU-hours."]}}